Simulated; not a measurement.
{"formula": "AgPd(IO3)3", "space_group": "P-1", "property": "orbital make-up of the electronic states", "method": {"name": "r²SCAN, with Löwdin's projections of the states", "program": "our DFT code", "known_error": "In our tests on 61 crystals, our DFT code and VASP agreed within 0.05 eV on a centre and 1 point on a share nine times in ten, but another choice of orbitals often changes a share by 10 to 60% of itself, and typically moves a centre by 0.1 eV, or by 0.3 for an early metal's d and 0.7 for a metal's p."}, "notes": ["Our DFT code projects the states on free atoms' orbitals, made orthogonal by Löwdin's method, and our own script averages over energy, so counts and shares are approximate.", "A shell's centre is the mean energy of the middle 80% of its filled states, over all its element's atoms, and its marks are the means around their 10% and 90% points. Its count includes its share of the bonds, so a formally empty shell has one too.", "What a shell has below the lowest energy that is counted, as in the 2s bands of N, O and F, is left out, so its count can be short.", "Energies are from the valence-band top, and states are counted down to −12 eV. A shell may have gaps between its marks, so its centre is a mean and needn't be a level. Weight in a distant band can pull a mark far out, and the centre too.", "The shares of the highest filled and the lowest empty state are means over any states that are degenerate with them. Those within 0.3 eV can differ, since a flatter band nearby can outweigh that state.", "The rest of the states lies in shells that aren't named, such as most elements' outer s, or in no orbital, as between the atoms. Most metals' empty p shells aren't projected on, so their neighbours' counts and shares take in part of that weight.", "These states are calculated without spin–orbit coupling, which would split I 5p.", "The remaining notes are on the crystal's structure and ground state.", "r²SCAN puts Cu's and Ag's filled d levels too high, so such a compound's gap is typically 0.8 to 1.5 eV too narrow, and can close."], "structure": {"cell": {"a": 7.385, "b": 8.078, "c": 8.519, "alpha": 63.18, "beta": 76.7, "gamma": 82.74}, "sites": [["Ag", "2i", 0.3085, 0.164, 0.1635], ["Pd", "1a", 0, 0, 0], ["Pd", "1b", 0, 0, 0.5], ["I", "2i", 0.2588, 0.6448, 0.7632], ["I", "2i", 0.2815, 0.2054, 0.5992], ["I", "2i", 0.3045, 0.7114, 0.2145], ["O", "2i", 0.0817, 0.2222, 0.7703], ["O", "2i", 0.107, 0.861, 0.7236], ["O", "2i", 0.137, 0.2272, 0.438], ["O", "2i", 0.2198, 0.56, 0.0018], ["O", "2i", 0.2724, 0.9329, 0.014], ["O", "2i", 0.3253, 0.4466, 0.5065], ["O", "2i", 0.3319, 0.828, 0.3469], ["O", "2i", 0.4512, 0.3282, 0.8649], ["O", "2i", 0.4781, 0.764, 0.6874]], "relaxed_in": "r²SCAN", "starting_structure": "a measured one from the Crystallography Open Database"}, "values": {"filled_shells": {"Ag 4d": {"electrons_per_atom": 9.9, "centre_eV": -1.4, "lower_mark_eV": -3.0, "upper_mark_eV": -0.6}, "Pd 4d": {"electrons_per_atom": 8.5, "centre_eV": -1.62, "lower_mark_eV": -5.3, "upper_mark_eV": -0.1}, "I 5p": {"electrons_per_atom": 2.2, "centre_eV": -6.01, "lower_mark_eV": -7.4, "upper_mark_eV": -2.5}, "O 2p": {"electrons_per_atom": 4.8, "centre_eV": -3.56, "lower_mark_eV": -6.7, "upper_mark_eV": -1.4}}, "shares_within_0.3_eV_of_the_valence_band_top_percent": {"Pd 4d": 56, "O 2p": 26, "Ag 4d": 12, "I 5p": 1, "the rest": 5}, "shares_within_0.3_eV_of_the_conduction_band_bottom_percent": {"Pd 4d": 47, "O 2p": 34, "I 5p": 9, "the rest": 10}, "shares_of_the_highest_filled_state_percent": {"Pd 4d": 59, "O 2p": 25, "Ag 4d": 7, "I 5p": 1, "the rest": 8}, "shares_of_the_lowest_empty_state_percent": {"Pd 4d": 45, "O 2p": 33, "I 5p": 11, "the rest": 11}}, "ground_state": {"method": "r²SCAN", "program": "our DFT code", "energy_above_hull_meV_per_atom": 6, "magnetic_order": "none"}, "run_times": {"this_property": ["Our DFT code, r²SCAN single point with density of states (28 atoms, 4×4×4 k-mesh, 8×8×8 k-mesh for the density of states): 2.3 min on 16 vCPUs (AMD EPYC)."]}}